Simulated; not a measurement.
{"formula": "Li2CdPb", "space_group": "F-43m", "property": "optical response and colour of a metal", "method": {"name": "r²SCAN", "program": "dft", "known_error": "In our tests on 21 metals, its reflectance near 633 nm missed the measured one by 4 percentage points in the median, but by 19 to 28 in copper, TiN and AuAl₂, and in an earlier test by 38 in VN."}, "notes": ["The spectrum is that of independent particles, without local fields or spin–orbit coupling. The free electrons' damping isn't calculated, but taken as 0.1 eV. The transitions between bands are smeared by 0.1 eV, and their lifetimes, which would smooth peaks and dips, are left out.", "A reflectance is a flat surface's at normal incidence, and the colour is that of its mirror reflection in daylight. They and ε are means over polarisations. The film is free-standing and has that mean ε, and the sunlight is AM1.5G. The sphere is far smaller than the wavelength, and a value for a range is a mean over photon energy. The dip is the lowest clear local minimum from 390 to 750 nm, and its place is only rough.", "The lowest plasmon is taken as the first energy at which ε₁ rises through zero with an ε₂ under 2, or under 5 if that zero is sharp. The strongest peak of energy loss can lie far higher. Over 8 eV ε₁ often grazes zero, so the plasmon can be many eV wide, and another zero could have counted. Its energy hasn't been tested against measurement."], "structure": {"cell": {"a": 6.917}, "sites": [["Li", "4a", 0, 0, 0], ["Li", "4c", 0.25, 0.25, 0.25], ["Cd", "4b", 0.5, 0.5, 0.5], ["Pb", "4d", 0.75, 0.75, 0.75]], "relaxed_in": "r²SCAN", "starting_structure": "a calculated one from the Materials Project"}, "values": {"unscreened_plasma_energy_of_free_electrons_eV": 2.82, "lowest_plasmon_eV": 9.99, "interband_onset_eV": null, "reflectance_percent": {"450 nm": 65, "550 nm": 51, "633 nm": 47, "650 nm": 47}, "permittivity_at_633_nm": {"ε1": 12, "ε2": 19}, "dip_in_reflectance": {"wavelength_nm": 670, "reflectance_percent": 47}, "interband_ε2": {"0.5 eV": 37, "0.75 eV": 34, "1 eV": 28, "1.25 eV": 24, "1.5 eV": 19, "2 eV": 19, "3 eV": 25, "5 eV": 3.2}, "colour_CIELAB": {"L*": 77, "a*": 2, "b*": -12, "C*": 13}, "sunlight_absorbed_by_an_opaque_piece_percent": 45, "daylight_through_a_10_nm_film_percent": 18, "absorption_of_a_small_sphere_in_water_um2_per_um3": {"400 to 700 nm": 7.3, "700 to 1350 nm": 5.1}, "mean_interband_ε2_from_800_to_2500_nm": 28}, "ground_state": {"method": "r²SCAN", "program": "dft", "energy_above_hull_meV_per_atom": 11, "magnetic_order": "none"}, "notes_on_the_results": {"notes": ["The mean ε₁ first rises through zero at 0.36 eV, but with an ε₂ of 41 that is too damped to count as a plasmon. The lowest zero that is sharp, or has little loss, is the plasmon at 9.99 eV.", "Up to 8 eV, the mean ε₂ of the transitions between bands has local peaks of 38 at 0.6 eV and 40 at 2.7 eV. It is already over 1 at 0.3 eV, the lowest energy that is looked at, so no onset is given. A clear window, in which it stays under 1 just above the plasmon, is looked for only where the plasmon lies under 5 eV.", "The absorption of a small sphere of it in water has no strong, clear peak between 0.5 and 5 eV, but rises to 116 μm² per μm³ by 5 eV. The sphere's plasmon needs ε₁ near −3.5 and a small ε₂."]}, "run_times": {"this_property": ["r²SCAN single point with independent-particle optics (4 atoms, 9×9×9 k-mesh, 25 empty bands, k·p interpolation between the k-points): 30 s on 4 vCPUs (AMD EPYC)."]}}